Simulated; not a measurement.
{"formula": "Ca2ThSi8O20", "space_group": "I422", "property": "point defect", "of": {"defect": "Nb on Th's site"}, "method": {"name": "r²SCAN supercell at one k-point, searched from several starting structures in PBEsol, relaxed in VASP, given its energies by single points in our DFT code, corrected for its size, and set against HSE06's band edges", "program": "VASP 6.6.1 for the supercells' structures, with our DFT code for their energies, our DFT code for the band edges and the permittivity, our DFT code for the search for higher spins, and pydefect 0.10.1 for the correction", "known_error": "Twenty donors' levels were 0.15 eV from measured ones on average, but the seven deeper than 0.1 eV were 0.4 off and the worst 1.4; formation energies were 0.5 eV off for Schottky and Frenkel pairs, nearly all in halides, and a like calculation of neutral oxygen vacancies was 0.8 eV off. All those tests but the oxygen vacancies' had VASP's energies for the supercells, and not our DFT code's. For those energies the cells weren't relaxed again in our DFT code, which would usually change the energies only slightly. A capture's relaxation and emission peak are more sensitive to that."}, "notes": ["Charges from +1 to −1 were calculated, in a supercell of 124 atoms whose images lie 10.6 Å apart. There, at one mean-value k-point, away from Γ, VASP relaxed ten defect structures with PBEsol, and then, with r²SCAN, the best at each charge that the defect held. A relaxation stops, often at its first step in the second functional, once it is predicted to gain under 4 meV more in the first or 8 meV in the second, and that gain is counted. One that runs out of steps may have up to 50 meV left. The size correction (after Kumagai and Oba) uses a static permittivity of 6.1 to 7.1 by axis.", "Where Nb has a partly filled d or f shell, its levels are less sure, since r²SCAN misplaces such a shell.", "The remaining notes are on the crystal's structure and ground state.", "The gap in r²SCAN is typically 20 to 30% too narrow, by our tests."], "structure": {"cell": {"a": 7.478, "c": 15.041}, "sites": [["Ca", "4c", 0, 0.5, 0], ["Th", "2a", 0, 0, 0], ["Si", "16k", 0.1674, 0.2479, 0.6474], ["O", "8j", 0.2037, 0.7037, 0.25], ["O", "16k", 0.0485, 0.2463, 0.3733], ["O", "16k", 0.106, 0.2569, 0.9193]], "relaxed_in": "r²SCAN", "starting_structure": "a measured one from the Crystallography Open Database"}, "values": {"host_band_gap_eV": 6.79, "stable_charges": [1, 0, -1], "transition_levels": [{"charges": "+1/0", "above_valence_band_eV": 3.13, "below_conduction_band_eV": 3.66}, {"charges": "0/-1", "above_valence_band_eV": 5.57, "below_conduction_band_eV": 1.22}], "formation_energy_with_fermi_level_at_valence_band_top_eV": {"+1": -0.86, "0": 2.27, "-1": 7.84}, "formation_energy_with_fermi_level_in_mid_gap_eV": 2.27, "growth_for_these_energies": {"favours_the_defect": "most", "chemical_potentials_from_elements_at_0_K_eV": {"Nb": -0.85, "Th": -5.08}, "in_equilibrium_with": ["solid SiO₂ from the Materials Project", "solid CaSiO₃ from the Materials Project", "solid CaNb₂O₆ from the Materials Project", "solid CaNb₂O₄ from the Materials Project"]}, "unpaired_electrons": {"+1": 0, "0": 1, "-1": 2}, "capture_of_a_carrier": {"charge_before": 1, "captures": "electron", "zero_phonon_line_eV": 3.66, "relaxation_energy_eV": 0.87, "mean_phonon_energy_meV": 106, "huang_rhys_factor": 8.1, "classical_barrier_to_nonradiative_capture_eV": 2.25, "emission_peak_if_radiative_eV": 2.79, "emission_width_at_300_K_eV": 0.73}}, "ground_state": {"method": "r²SCAN", "program": "our DFT code", "energy_above_hull_meV_per_atom": 0, "magnetic_order": "none"}, "notes_on_the_results": {"notes": ["Aligned by the mean electrostatic potential, HSE06's valence-band top lies 0.83 eV below r²SCAN's, and its conduction-band bottom 0.35 eV above r²SCAN's, whose gap is 5.60 eV with the supercell's settings. These values leave out spin–orbit coupling, which hardly changes the ground state's gap. Unless it is said below, a deep level stays put while those edges move, so its depth changes by that edge's shift.", "The formation energies and levels are from single points in our DFT code with r²SCAN, at the same k-point, on the structures that VASP relaxed: the perfect cell's and the defect's at charges of +1, 0 and −1. The elements' energies are our DFT code's too, as the chemical potentials are. The structures, the spins, the orbitals that decide which states count and the relaxation that follows a capture are VASP's. So are r²SCAN's own gap and band edges above.", "At a charge of +1, it has 8 O at 2.20 Å, where Th had 8 O at 2.41 Å. At a charge of 0, with one unpaired electron and 100% of the atoms' spin on one Nb, it has 8 O at 2.25 Å, where Th had 8 O at 2.41 Å. At a charge of −1, with two unpaired electrons and 95% of the atoms' spin on one Nb, it has 8 O at 2.25 to 2.44 Å, where Th had 8 O at 2.41 Å.", "Where a closed shell's last filled and first empty orbitals lay close in energy and were at least partly localised, our DFT code relaxed it in r²SCAN both without spin and as a triplet. For the charge of −1, where they lay 0.46 eV apart, the triplet was then relaxed in VASP too, and there it lies 0.74 eV lower than the closed shell, and so takes its place. No state with opposed spins and no net moment was sought.", "At a charge of +1 the defect can capture an electron from the conduction-band bottom, which frees 3.66 eV. The atoms then move, by 1.8 amu^½ Å in mass-weighted distance, and give 0.87 eV to phonons, so the emission peaks at 2.79 eV. Of that relaxation, 0.36 eV is the correction for the cell's size, mostly for the ions' polarisation beyond it. The motion and its forces are only those within the cell. By the forces that set off that motion, the phonons' mean energy is 106 meV, and so the Huang–Rhys factor is 8.1. That makes the band 0.71 eV wide at half its height in the cold, and 0.73 eV at 300 K. The two states' parabolas cross 2.3 eV up, which is the classical barrier to capture without light. Any error in HSE06's gap passes into these energies. Stiff modes rule the phonons' mean energy, so the Huang–Rhys factor is a lower bound. This isn't the light of a transition within Nb's own d or f shells, which wasn't calculated. In our tests in GaN, this method's emission peaks were 0.15 to 0.9 eV too low.", "O₂ is taken as no richer than at 1000 K and 1 bar, and all else is at 0 K. With the Fermi level less than 0.86 eV above the valence-band top its energy is below zero, so it would form until it had pushed the Fermi level back.", "Each charge's spin was chosen at a k-point that splits degenerate levels, and in PBEsol unless another came close there or a triplet was run as above, so a higher one may be the true one. Only the nearest neighbours are listed, so longer bonds may be left out. HSE06 often makes so wide a gap too narrow, by a few tenths of an eV or, in the widest, by over 2 eV, so levels may lie further from one edge or both than is given, and one just inside the true gap may be missed. The edges' error also passes into the formation energies of charged states, and of those with a shallow or localised carrier."]}, "run_times": {"this_property": ["Our DFT code, r²SCAN single point (31 atoms, 3×3×3 k-mesh): 19 s on 4 vCPUs (AMD EPYC).", "Our DFT code, HSE06 single point (31 atoms, 16 k-points): 49 s on 16 vCPUs (AMD EPYC).", "Our DFT code, r²SCAN single point with band energies (31 atoms, 75 k-points, bands at 4 k-points): 32 s on 4 vCPUs (AMD EPYC).", "Our DFT code, r²SCAN DFPT Γ-point phonons, permittivity and Born charges with their ground state (31 atoms, 3×3×3 k-mesh, further k-points of its own for the field's response): 73 s on 16 vCPUs (AMD EPYC).", "pydefect, finite-size charge corrections, 13 runs: 2 to 6 s each on 4 vCPUs, summing to 42 s.", "Our DFT code, r²SCAN relaxation of a supercell's atoms, to compare its spins (124 atoms, 1 k-point, 3 steps): 4.6 min on 4 vCPUs (Intel Xeon).", "Our DFT code, r²SCAN relaxation of a supercell's atoms, to compare its spins (124 atoms, 1 k-point, spin-polarised, 9 steps): 11 min on 16 vCPUs (Intel Xeon).", "Our DFT code, r²SCAN single point, 4 runs (124 atoms, 1 k-point): from 2.6 min (spin-polarised, charged cell) to 3.0 min (spin-polarised) on 4 vCPUs (Intel Xeon), summing to 11 min.", "Its runs, timed or not, include those on the perfect crystal, and any on an element, but not those behind its hull of competing phases."]}}